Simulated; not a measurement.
{"series": "On amorphous SiO₂ with 1.4 free OH per nm², one Si atom takes 4 of an anionic ligand", "what_changes": "the ligand", "about": "These values are gathered from the members' own records, and the series may have further members that aren't given here. A pair of members is compared in the methods that have both. The methods disagree on it if two put it in opposite orders, each by more than any stated margin, and it's otherwise too close to tell if one is within that margin. Signs are counted likewise. A percentage is null where the mean size is within the margin. Agreement between methods doesn't show that they're right.", "quantities": [{"quantity": "the energy to take up the last ligand from its acid, in eV", "methods_and_checks": ["A model of a step in thermal atomic layer etching. Materials and reagents are varied systematically, so this pair needn't be a known or workable etch. Each value is the energy of its equation's right side less the left, so a large positive one is a very unfavourable step. What isn't in square brackets is a gas. Each gas is the one written molecule, though some would condense or form dimers, as those of Al and Ga do strongly. Plane-wave PAW DFT, with no zero-point terms. Learned potentials proposed the structures, r²SCAN+rVV10 converged them, and any other method is a single point on those. RPBE has no dispersion term, so can put a state that dispersion binds, as it does a large adsorbed molecule, far too high. This sort missed our check against whether acetylacetone etches oxide powders continuously, a little or not at all, which tests only an order. Over 9 cases, the energy of an atom's whole removal from one flat face in r²SCAN+rVV10 put 7 of 20 like pairs (35%) in the measured order, where the mark was 75% and chance gives 50%. So these energies alone don't tell which oxides an acid etches. No other acid was tested. Split afterwards, 4 of 6 pairs of one valence were right, but only 3 of the other 14. The likely reason is that these energies lack the entropy of the gas that is used up, and so favour a metal that takes more ligands. With two or more ligands on the atom, one search alone can miss a far lower form. "], "members": [{"member": "CF₃COO", "note": "No reliable value was found."}, {"member": "CH₃COO", "note": "[Si with 3 CH₃COO, 3 H] + CH₃COOH → [Si with 4 CH₃COO, 4 H]. With 3 CH₃COO, 1 of the surface's own O has changed site. That state's energy includes this, on which the methods can differ much. With 3 CH₃COO, the Si atom has moved 2.7 Å from its site, and is already partly removed. With 4 CH₃COO, the Si atom has moved 6.2 Å from its site, and is already partly removed. By a learned potential, the surface with 3 CH₃COO on its Si atom and 3 H on its O atoms is metastable by about 1.1 eV. The reacting Si is in a strained three-membered ring, so it's probably more reactive than most of a silica surface. The whole face can rebuild to a lower form. Its own record lists a doubt.", "r²SCAN+rVV10": -0.45, "HSE06-D3(BJ)": -0.41, "rev-vdW-DF2": -0.45, "RPBE": 0.37, "ωB97M-V": -0.42}, {"member": "HCOO", "note": "[Si with 3 HCOO, 3 H] + HCOOH → [Si with 4 HCOO, 4 H]. With 3 HCOO, 1 of the surface's own O has changed site. That state's energy includes this, on which the methods can differ much. With 3 HCOO, the Si atom has moved 2.3 Å from its site, and is already partly removed. With 4 HCOO, the Si atom has moved 3.6 Å from its site, and is already partly removed. By a learned potential, the surface with 3 HCOO on its Si atom and 3 H on its O atoms is metastable by about 1.3 eV. The reacting Si is in a strained three-membered ring, so it's probably more reactive than most of a silica surface. The whole face can rebuild to a lower form. Its own record lists a doubt.", "r²SCAN+rVV10": -0.44, "HSE06-D3(BJ)": -0.1, "rev-vdW-DF2": -0.23, "RPBE": 1.18, "ωB97M-V": -0.26}, {"member": "OCH₃", "note": "[Si with 3 OCH₃, 3 H] + CH₃OH → [Si with 4 OCH₃, 4 H]. With 3 OCH₃, 1 proton lies under the surface, and no way there was calculated. So that state's energy isn't that of binding on top. With 3 OCH₃, 1 of the surface's own O has changed site. That state's energy includes this, on which the methods can differ much. With 3 OCH₃, the Si atom has moved 2.7 Å from its site, and is already partly removed. With 4 OCH₃, 1 of the surface's own O has changed site. That state's energy includes this, on which the methods can differ much. With 4 OCH₃, the Si atom has moved 4.4 Å from its site, and is already partly removed. By a learned potential, the surface with 4 OCH₃ on its Si atom and 4 H on its O atoms is metastable by about 1.2 eV. The reacting Si is in a strained three-membered ring, so it's probably more reactive than most of a silica surface. The whole face can rebuild to a lower form. Its own record lists a doubt.", "r²SCAN+rVV10": -0.39, "HSE06-D3(BJ)": -0.42, "rev-vdW-DF2": -0.38, "RPBE": 0.14, "ωB97M-V": -0.41}, {"member": "OiPr", "note": "[Si with 3 OiPr, 3 H] + iPrOH → [Si with 4 OiPr, 4 H]. With 3 OiPr, 1 proton lies under the surface, and no way there was calculated. So that state's energy isn't that of binding on top. With 3 OiPr, 1 of the surface's own O has changed site. That state's energy includes this, on which the methods can differ much. With 3 OiPr, the Si atom has moved 2.2 Å from its site, and is already partly removed. With 4 OiPr, 1 of the surface's own O has changed site. That state's energy includes this, on which the methods can differ much. With 4 OiPr, the Si atom has moved 4.7 Å from its site, and is already partly removed. OiPr is isopropoxide. By a learned potential, the surface with 4 OiPr on its Si atom and 4 H on its O atoms is metastable by about 0.2 eV. The reacting Si is in a strained three-membered ring, so it's probably more reactive than most of a silica surface. The whole face can rebuild to a lower form. Its own record lists a doubt.", "r²SCAN+rVV10": -0.56, "HSE06-D3(BJ)": -0.55, "rev-vdW-DF2": -0.51, "RPBE": 0.24, "ωB97M-V": -0.58}, {"member": "SCH₃", "note": "No reliable value was found."}, {"member": "acac", "note": "No reliable value was found."}, {"member": "hfac", "note": "[Si with 3 hfac, 3 H] + Hhfac → [Si with 4 hfac, 4 H]. On the surface SiC₁₅H₃O₇F₁₈ is held as an anion, with a Bader charge of -0.7. With 3 hfac, 1 proton lies under the surface, and no way there was calculated. So that state's energy isn't that of binding on top. With 3 hfac, the Si atom has moved 3.6 Å from its site, and is already partly removed. With 4 hfac, 1 proton lies under the surface, and no way there was calculated. So that state's energy isn't that of binding on top. With 4 hfac, 1 of the surface's own O has changed site. That state's energy includes this, on which the methods can differ much. With 4 hfac, the Si atom has moved 3.9 Å from its site, and is already partly removed. hfac is hexafluoroacetylacetonate. By a learned potential, the surface with 3 hfac on its Si atom and 3 H on its O atoms is metastable by about 0.5 eV. The reacting Si is in a strained three-membered ring, so it's probably more reactive than most of a silica surface. The whole face can rebuild to a lower form. Its own record lists a doubt.", "r²SCAN+rVV10": -0.51, "HSE06-D3(BJ)": -0.3, "rev-vdW-DF2": -0.35, "RPBE": 0.48, "ωB97M-V": -0.57}, {"member": "tfac", "note": "[Si with 3 tfac, 3 H] + Htfac → [Si with 4 tfac, 4 H]. On the surface SiC₁₅H₁₂O₆F₉ is held as a cation, with a Bader charge of +0.9. With 3 tfac, 1 of the surface's own O has changed site. That state's energy includes this, on which the methods can differ much. With 3 tfac, the Si atom has moved 5.0 Å from its site, and is already partly removed. With 4 tfac, 1 of the surface's own O has changed site. That state's energy includes this, on which the methods can differ much. With 4 tfac, the Si atom has moved 3.9 Å from its site, and is already partly removed. tfac is trifluoroacetylacetonate. By a learned potential, the surface with 3 tfac on its Si atom and 3 H on its O atoms is metastable by about 0.6 eV. The reacting Si is in a strained three-membered ring, so it's probably more reactive than most of a silica surface. The whole face can rebuild to a lower form. Its own record lists a doubt.", "r²SCAN+rVV10": -0.22, "HSE06-D3(BJ)": 0.0, "rev-vdW-DF2": -0.11, "RPBE": 0.83, "ωB97M-V": -0.17}], "agreement": {"margin": 0.03, "all methods but RPBE": {"on_each_member's_sign": {"agree": 5, "disagree": 0, "too_close_to_tell": 1}, "on_each_pair's_order": {"agree": 9, "disagree": 3, "too_close_to_tell": 3}}, "all methods": {"on_each_member's_sign": {"agree": 0, "disagree": 6}, "on_each_pair's_order": {"agree": 7, "disagree": 6, "too_close_to_tell": 2}}, "HSE06-D3(BJ) against r²SCAN+rVV10": {"on_each_member's_sign": {"agree": 5, "disagree": 0, "too_close_to_tell": 1}, "on_each_pair's_order": {"agree": 10, "disagree": 3, "too_close_to_tell": 2}, "mean_difference": 0.132, "mean_absolute_difference_as_percent_of_the_mean_size": 33.1, "mean_absolute_difference_in_changes_between_members_as_percent_of_their_mean_size": 128.0}, "rev-vdW-DF2 against r²SCAN+rVV10": {"on_each_member's_sign": {"agree": 6, "disagree": 0}, "on_each_pair's_order": {"agree": 11, "disagree": 2, "too_close_to_tell": 2}, "mean_difference": 0.09, "mean_absolute_difference_as_percent_of_the_mean_size": 21.0, "mean_absolute_difference_in_changes_between_members_as_percent_of_their_mean_size": 75.4}, "ωB97M-V against r²SCAN+rVV10": {"on_each_member's_sign": {"agree": 6, "disagree": 0}, "on_each_pair's_order": {"agree": 11, "disagree": 1, "too_close_to_tell": 3}, "mean_difference": 0.0267, "mean_absolute_difference_as_percent_of_the_mean_size": 14.0, "mean_absolute_difference_in_changes_between_members_as_percent_of_their_mean_size": 70.5}, "RPBE against r²SCAN+rVV10": {"on_each_member's_sign": {"agree": 0, "disagree": 6}, "on_each_pair's_order": {"agree": 8, "disagree": 6, "too_close_to_tell": 1}, "mean_difference": 0.968, "mean_absolute_difference_as_percent_of_the_mean_size": 226.1, "mean_absolute_difference_in_changes_between_members_as_percent_of_their_mean_size": 307.7}}}, {"quantity": "the energy for the atom to leave with its ligands, in eV", "methods_and_checks": ["A model of a step in thermal atomic layer etching. Materials and reagents are varied systematically, so this pair needn't be a known or workable etch. Each value is the energy of its equation's right side less the left, so a large positive one is a very unfavourable step. What isn't in square brackets is a gas. Each gas is the one written molecule, though some would condense or form dimers, as those of Al and Ga do strongly. Plane-wave PAW DFT, with no zero-point terms. Learned potentials proposed the structures, r²SCAN+rVV10 converged them, and any other method is a single point on those. RPBE has no dispersion term, so can put a state that dispersion binds, as it does a large adsorbed molecule, far too high. This sort missed our check against whether acetylacetone etches oxide powders continuously, a little or not at all, which tests only an order. Over 9 cases, the energy of an atom's whole removal from one flat face in r²SCAN+rVV10 put 7 of 20 like pairs (35%) in the measured order, where the mark was 75% and chance gives 50%. So these energies alone don't tell which oxides an acid etches. No other acid was tested. Split afterwards, 4 of 6 pairs of one valence were right, but only 3 of the other 14. The likely reason is that these energies lack the entropy of the gas that is used up, and so favour a metal that takes more ligands. With two or more ligands on the atom, one search alone can miss a far lower form. "], "members": [{"member": "CF₃COO", "note": "No reliable value was found."}, {"member": "CH₃COO", "note": "[Si with 4 CH₃COO, 4 H] → [vacancy, 4 H] + Si(CH₃COO)₄. With 4 CH₃COO, the Si atom has moved 6.2 Å from its site, and is already partly removed. Around the vacancy, 1 proton lies under the surface, and no way there was calculated. So that state's energy isn't that of binding on top. Around the vacancy, 1 of the surface's own O has changed site. That state's energy includes this, on which the methods can differ much. By a learned potential, the surface with 4 CH₃COO on its Si atom and 4 H on its O atoms is metastable by about 1.1 eV. The reacting Si is in a strained three-membered ring, so it's probably more reactive than most of a silica surface. The whole face can rebuild to a lower form. Its own record lists a doubt.", "r²SCAN+rVV10": 1.94, "HSE06-D3(BJ)": 1.97, "rev-vdW-DF2": 1.81, "RPBE": 0.13, "ωB97M-V": 1.9}, {"member": "HCOO", "note": "[Si with 4 HCOO, 4 H] → [vacancy, 4 H] + Si(HCOO)₄. With 4 HCOO, the Si atom has moved 3.6 Å from its site, and is already partly removed. Around the vacancy, 1 proton lies under the surface, and no way there was calculated. So that state's energy isn't that of binding on top. Around the vacancy, 1 of the surface's own O has changed site. That state's energy includes this, on which the methods can differ much. By a learned potential, the surface with 4 HCOO on its Si atom and 4 H on its O atoms is metastable by about 1.3 eV. The reacting Si is in a strained three-membered ring, so it's probably more reactive than most of a silica surface. The whole face can rebuild to a lower form. Its own record lists a doubt.", "r²SCAN+rVV10": 1.88, "HSE06-D3(BJ)": 1.61, "rev-vdW-DF2": 1.53, "RPBE": -0.77, "ωB97M-V": 1.68}, {"member": "OCH₃", "note": "[Si with 4 OCH₃, 4 H] → [vacancy, 4 H] + Si(OCH₃)₄. With 4 OCH₃, 1 of the surface's own O has changed site. That state's energy includes this, on which the methods can differ much. With 4 OCH₃, the Si atom has moved 4.4 Å from its site, and is already partly removed. Around the vacancy, 1 proton lies under the surface, and no way there was calculated. So that state's energy isn't that of binding on top. Around the vacancy, 1 of the surface's own O has changed site. That state's energy includes this, on which the methods can differ much. By a learned potential, the surface with 4 OCH₃ on its Si atom and 4 H on its O atoms is metastable by about 1.2 eV. The reacting Si is in a strained three-membered ring, so it's probably more reactive than most of a silica surface. The whole face can rebuild to a lower form. Its own record lists a doubt.", "r²SCAN+rVV10": 1.39, "HSE06-D3(BJ)": 1.42, "rev-vdW-DF2": 1.28, "RPBE": 0.01, "ωB97M-V": 1.41}, {"member": "OiPr", "note": "[Si with 4 OiPr, 4 H] → [vacancy, 4 H] + Si(OiPr)₄. With 4 OiPr, 1 of the surface's own O has changed site. That state's energy includes this, on which the methods can differ much. With 4 OiPr, the Si atom has moved 4.7 Å from its site, and is already partly removed. Around the vacancy, 1 proton lies under the surface, and no way there was calculated. So that state's energy isn't that of binding on top. Around the vacancy, 1 of the surface's own O has changed site. That state's energy includes this, on which the methods can differ much. By a learned potential, the surface without its Si atom and with 4 H in its place is metastable by about 1.1 eV. The reacting Si is in a strained three-membered ring, so it's probably more reactive than most of a silica surface. The whole face can rebuild to a lower form. Its own record lists a doubt.", "r²SCAN+rVV10": 1.6, "HSE06-D3(BJ)": 1.64, "rev-vdW-DF2": 1.41, "RPBE": -0.62, "ωB97M-V": 1.67}, {"member": "SCH₃", "note": "No reliable value was found."}, {"member": "acac", "note": "No reliable value was found."}, {"member": "hfac", "note": "[Si with 4 hfac, 4 H] → [vacancy, 4 H] + Si(hfac)₄. With 4 hfac, 1 proton lies under the surface, and no way there was calculated. So that state's energy isn't that of binding on top. With 4 hfac, 1 of the surface's own O has changed site. That state's energy includes this, on which the methods can differ much. With 4 hfac, the Si atom has moved 3.9 Å from its site, and is already partly removed. Around the vacancy, 1 proton lies under the surface, and no way there was calculated. So that state's energy isn't that of binding on top. Around the vacancy, 1 of the surface's own O has changed site. That state's energy includes this, on which the methods can differ much. By a learned potential, the surface without its Si atom and with 4 H in its place is metastable by about 1.1 eV. The reacting Si is in a strained three-membered ring, so it's probably more reactive than most of a silica surface. The whole face can rebuild to a lower form. Its own record lists a doubt.", "r²SCAN+rVV10": 1.97, "HSE06-D3(BJ)": 1.63, "rev-vdW-DF2": 1.6, "RPBE": -0.79, "ωB97M-V": 1.93}, {"member": "tfac", "note": "[Si with 4 tfac, 4 H] → [vacancy, 4 H] + Si(tfac)₄. With 4 tfac, 1 of the surface's own O has changed site. That state's energy includes this, on which the methods can differ much. With 4 tfac, the Si atom has moved 3.9 Å from its site, and is already partly removed. Around the vacancy, 1 proton lies under the surface, and no way there was calculated. So that state's energy isn't that of binding on top. Around the vacancy, 1 of the surface's own O has changed site. That state's energy includes this, on which the methods can differ much. By a learned potential, the surface without its Si atom and with 4 H in its place is metastable by about 1.1 eV. The reacting Si is in a strained three-membered ring, so it's probably more reactive than most of a silica surface. The whole face can rebuild to a lower form. Its own record lists a doubt.", "r²SCAN+rVV10": 2.26, "HSE06-D3(BJ)": 2.12, "rev-vdW-DF2": 2.01, "RPBE": -0.29, "ωB97M-V": 2.17}], "agreement": {"margin": 0.03, "all methods but RPBE": {"on_each_member's_sign": {"agree": 6, "disagree": 0}, "on_each_pair's_order": {"agree": 11, "disagree": 0, "too_close_to_tell": 4}}, "all methods": {"on_each_member's_sign": {"agree": 1, "disagree": 4, "too_close_to_tell": 1}, "on_each_pair's_order": {"agree": 6, "disagree": 7, "too_close_to_tell": 2}}, "HSE06-D3(BJ) against r²SCAN+rVV10": {"on_each_member's_sign": {"agree": 6, "disagree": 0}, "on_each_pair's_order": {"agree": 11, "disagree": 0, "too_close_to_tell": 4}, "mean_difference": -0.108, "mean_absolute_difference_as_percent_of_the_mean_size": 7.7, "mean_absolute_difference_in_changes_between_members_as_percent_of_their_mean_size": 53.8}, "rev-vdW-DF2 against r²SCAN+rVV10": {"on_each_member's_sign": {"agree": 6, "disagree": 0}, "on_each_pair's_order": {"agree": 14, "disagree": 0, "too_close_to_tell": 1}, "mean_difference": -0.233, "mean_absolute_difference_as_percent_of_the_mean_size": 12.7, "mean_absolute_difference_in_changes_between_members_as_percent_of_their_mean_size": 36.6}, "ωB97M-V against r²SCAN+rVV10": {"on_each_member's_sign": {"agree": 6, "disagree": 0}, "on_each_pair's_order": {"agree": 13, "disagree": 0, "too_close_to_tell": 2}, "mean_difference": -0.0467, "mean_absolute_difference_as_percent_of_the_mean_size": 4.2, "mean_absolute_difference_in_changes_between_members_as_percent_of_their_mean_size": 30.4}, "RPBE against r²SCAN+rVV10": {"on_each_member's_sign": {"agree": 1, "disagree": 4, "too_close_to_tell": 1}, "on_each_pair's_order": {"agree": 6, "disagree": 7, "too_close_to_tell": 2}, "mean_difference": -2.23, "mean_absolute_difference_as_percent_of_the_mean_size": 121.1, "mean_absolute_difference_in_changes_between_members_as_percent_of_their_mean_size": 176.6}}}, {"quantity": "the energy of the whole removal from this site, in eV", "methods_and_checks": ["A model of a step in thermal atomic layer etching. Materials and reagents are varied systematically, so this pair needn't be a known or workable etch. Each value is the energy of its equation's right side less the left, so a large positive one is a very unfavourable step. What isn't in square brackets is a gas. Each gas is the one written molecule, though some would condense or form dimers, as those of Al and Ga do strongly. Plane-wave PAW DFT, with no zero-point terms. Learned potentials proposed the structures, r²SCAN+rVV10 converged them, and any other method is a single point on those. RPBE has no dispersion term, so can put a state that dispersion binds, as it does a large adsorbed molecule, far too high. This sort missed our check against whether acetylacetone etches oxide powders continuously, a little or not at all, which tests only an order. Over 9 cases, the energy of an atom's whole removal from one flat face in r²SCAN+rVV10 put 7 of 20 like pairs (35%) in the measured order, where the mark was 75% and chance gives 50%. So these energies alone don't tell which oxides an acid etches. No other acid was tested. Split afterwards, 4 of 6 pairs of one valence were right, but only 3 of the other 14. The likely reason is that these energies lack the entropy of the gas that is used up, and so favour a metal that takes more ligands. With two or more ligands on the atom, one search alone can miss a far lower form. "], "members": [{"member": "CF₃COO", "note": "[surface] + 4 CF₃COOH → [vacancy, 4 H] + Si(CF₃COO)₄. Around the vacancy, 1 proton lies under the surface, and no way there was calculated. So that state's energy isn't that of binding on top. Around the vacancy, 1 of the surface's own O has changed site. That state's energy includes this, on which the methods can differ much. By a learned potential, the surface without its Si atom and with 4 H in its place is metastable by about 1.1 eV. The reacting Si is in a strained three-membered ring, so it's probably more reactive than most of a silica surface. The whole face can rebuild to a lower form. Its own record lists a doubt.", "r²SCAN+rVV10": -1.89, "HSE06-D3(BJ)": -1.68, "rev-vdW-DF2": -1.52, "RPBE": -0.61, "ωB97M-V": -1.82}, {"member": "CH₃COO", "note": "[surface] + 4 CH₃COOH → [vacancy, 4 H] + Si(CH₃COO)₄. Around the vacancy, 1 proton lies under the surface, and no way there was calculated. So that state's energy isn't that of binding on top. Around the vacancy, 1 of the surface's own O has changed site. That state's energy includes this, on which the methods can differ much. By a learned potential, the surface without its Si atom and with 4 H in its place is metastable by about 1.1 eV. The reacting Si is in a strained three-membered ring, so it's probably more reactive than most of a silica surface. The whole face can rebuild to a lower form. Its own record lists a doubt.", "r²SCAN+rVV10": -2.19, "HSE06-D3(BJ)": -1.98, "rev-vdW-DF2": -1.82, "RPBE": -0.92, "ωB97M-V": -2.11}, {"member": "HCOO", "note": "[surface] + 4 HCOOH → [vacancy, 4 H] + Si(HCOO)₄. Around the vacancy, 1 proton lies under the surface, and no way there was calculated. So that state's energy isn't that of binding on top. Around the vacancy, 1 of the surface's own O has changed site. That state's energy includes this, on which the methods can differ much. By a learned potential, the surface without its Si atom and with 4 H in its place is metastable by about 1.1 eV. The reacting Si is in a strained three-membered ring, so it's probably more reactive than most of a silica surface. The whole face can rebuild to a lower form. Its own record lists a doubt.", "r²SCAN+rVV10": -1.98, "HSE06-D3(BJ)": -1.78, "rev-vdW-DF2": -1.61, "RPBE": -0.83, "ωB97M-V": -1.9}, {"member": "OCH₃", "note": "[surface] + 4 CH₃OH → [vacancy, 4 H] + Si(OCH₃)₄. Around the vacancy, 1 proton lies under the surface, and no way there was calculated. So that state's energy isn't that of binding on top. Around the vacancy, 1 of the surface's own O has changed site. That state's energy includes this, on which the methods can differ much. By a learned potential, the surface without its Si atom and with 4 H in its place is metastable by about 1.1 eV. The reacting Si is in a strained three-membered ring, so it's probably more reactive than most of a silica surface. The whole face can rebuild to a lower form. Its own record lists a doubt.", "r²SCAN+rVV10": -2.98, "HSE06-D3(BJ)": -2.79, "rev-vdW-DF2": -2.68, "RPBE": -1.89, "ωB97M-V": -2.85}, {"member": "OiPr", "note": "[surface] + 4 iPrOH → [vacancy, 4 H] + Si(OiPr)₄. Around the vacancy, 1 proton lies under the surface, and no way there was calculated. So that state's energy isn't that of binding on top. Around the vacancy, 1 of the surface's own O has changed site. That state's energy includes this, on which the methods can differ much. By a learned potential, the surface without its Si atom and with 4 H in its place is metastable by about 1.1 eV. The reacting Si is in a strained three-membered ring, so it's probably more reactive than most of a silica surface. The whole face can rebuild to a lower form. Its own record lists a doubt.", "r²SCAN+rVV10": -3.09, "HSE06-D3(BJ)": -2.95, "rev-vdW-DF2": -2.8, "RPBE": -1.75, "ωB97M-V": -3.01}, {"member": "SCH₃", "note": "[surface] + 4 CH₃SH → [vacancy, 4 H] + Si(SCH₃)₄. Around the vacancy, 1 proton lies under the surface, and no way there was calculated. So that state's energy isn't that of binding on top. Around the vacancy, 1 of the surface's own O has changed site. That state's energy includes this, on which the methods can differ much. By a learned potential, the surface without its Si atom and with 4 H in its place is metastable by about 1.1 eV. The reacting Si is in a strained three-membered ring, so it's probably more reactive than most of a silica surface. The whole face can rebuild to a lower form. Its own record lists a doubt.", "r²SCAN+rVV10": -1.26, "HSE06-D3(BJ)": -1.46, "rev-vdW-DF2": -1.13, "RPBE": -0.52, "ωB97M-V": -1.0}, {"member": "acac", "note": "[surface] + 4 Hacac → [vacancy, 4 H] + Si(acac)₄. Around the vacancy, 1 proton lies under the surface, and no way there was calculated. So that state's energy isn't that of binding on top. Around the vacancy, 1 of the surface's own O has changed site. That state's energy includes this, on which the methods can differ much. By a learned potential, the surface without its Si atom and with 4 H in its place is metastable by about 1.1 eV. The reacting Si is in a strained three-membered ring, so it's probably more reactive than most of a silica surface. The whole face can rebuild to a lower form. Its own record lists a doubt.", "r²SCAN+rVV10": -1.88, "HSE06-D3(BJ)": -1.62, "rev-vdW-DF2": -1.39, "RPBE": 0.44, "ωB97M-V": -2.01}, {"member": "hfac", "note": "[surface] + 4 Hhfac → [vacancy, 4 H] + Si(hfac)₄. Around the vacancy, 1 proton lies under the surface, and no way there was calculated. So that state's energy isn't that of binding on top. Around the vacancy, 1 of the surface's own O has changed site. That state's energy includes this, on which the methods can differ much. By a learned potential, the surface without its Si atom and with 4 H in its place is metastable by about 1.1 eV. The reacting Si is in a strained three-membered ring, so it's probably more reactive than most of a silica surface. The whole face can rebuild to a lower form. Its own record lists a doubt.", "r²SCAN+rVV10": -2.03, "HSE06-D3(BJ)": -1.56, "rev-vdW-DF2": -1.45, "RPBE": 0.56, "ωB97M-V": -2.03}, {"member": "tfac", "note": "[surface] + 4 Htfac → [vacancy, 4 H] + Si(tfac)₄. Around the vacancy, 1 proton lies under the surface, and no way there was calculated. So that state's energy isn't that of binding on top. Around the vacancy, 1 of the surface's own O has changed site. That state's energy includes this, on which the methods can differ much. By a learned potential, the surface without its Si atom and with 4 H in its place is metastable by about 1.1 eV. The reacting Si is in a strained three-membered ring, so it's probably more reactive than most of a silica surface. The whole face can rebuild to a lower form. Its own record lists a doubt.", "r²SCAN+rVV10": -1.93, "HSE06-D3(BJ)": -1.65, "rev-vdW-DF2": -1.41, "RPBE": 0.46, "ωB97M-V": -2.09}], "agreement": {"margin": 0.03, "all methods but RPBE": {"on_each_member's_sign": {"agree": 9, "disagree": 0}, "on_each_pair's_order": {"agree": 26, "disagree": 8, "too_close_to_tell": 2}}, "all methods": {"on_each_member's_sign": {"agree": 6, "disagree": 3}, "on_each_pair's_order": {"agree": 22, "disagree": 12, "too_close_to_tell": 2}}, "HSE06-D3(BJ) against r²SCAN+rVV10": {"on_each_member's_sign": {"agree": 9, "disagree": 0}, "on_each_pair's_order": {"agree": 29, "disagree": 4, "too_close_to_tell": 3}, "mean_difference": 0.196, "mean_absolute_difference_as_percent_of_the_mean_size": 11.2, "mean_absolute_difference_in_changes_between_members_as_percent_of_their_mean_size": 28.7}, "rev-vdW-DF2 against r²SCAN+rVV10": {"on_each_member's_sign": {"agree": 9, "disagree": 0}, "on_each_pair's_order": {"agree": 31, "disagree": 3, "too_close_to_tell": 2}, "mean_difference": 0.38, "mean_absolute_difference_as_percent_of_the_mean_size": 17.8, "mean_absolute_difference_in_changes_between_members_as_percent_of_their_mean_size": 25.4}, "ωB97M-V against r²SCAN+rVV10": {"on_each_member's_sign": {"agree": 9, "disagree": 0}, "on_each_pair's_order": {"agree": 30, "disagree": 3, "too_close_to_tell": 3}, "mean_difference": 0.0456, "mean_absolute_difference_as_percent_of_the_mean_size": 5.1, "mean_absolute_difference_in_changes_between_members_as_percent_of_their_mean_size": 23.2}, "RPBE against r²SCAN+rVV10": {"on_each_member's_sign": {"agree": 6, "disagree": 3}, "on_each_pair's_order": {"agree": 25, "disagree": 9, "too_close_to_tell": 2}, "mean_difference": 1.57, "mean_absolute_difference_as_percent_of_the_mean_size": 73.7, "mean_absolute_difference_in_changes_between_members_as_percent_of_their_mean_size": 121.1}}}]}